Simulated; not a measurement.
{"formula": "Eu2Cu5Al5", "space_group": "Pmmm", "property": "plasma frequency and Fermi velocity", "method": {"name": "r²SCAN", "program": "The DFT code and BoltzTraP2 26.3.1", "known_error": "In our tests on 28 metals, its plasma frequencies missed the measured ones by 13% in the median and were mostly too high, most of all in the magnets Fe and FeSn, at 1.7 and 2.6 times the measured."}, "notes": ["BoltzTraP2 interpolated the bands from 11880 irreducible k-points. The sums over the Fermi surface are at 300 K, without spin–orbit coupling. The plasma frequency is Drude's, unscreened. All electrons are taken to have one mean free path λ, which isn't calculated. Correlations that make electrons heavier are left out.", "These are the figures of the magnetic order that is given, and can change much with that order.", "The remaining notes are on the crystal's structure and ground state.", "r²SCAN puts Eu's filled 4f levels too high, which narrows the gap of a compound of divalent Eu or closes it, and its volume can be 5% too small. It also binds trivalent Eu too weakly, by about 0.6 eV for each Eu atom beyond its usual error, in our test against measurement.", "r²SCAN can choose the wrong magnetic order in a metal."], "structure": {"cell": {"a": 4.117, "b": 5.361, "c": 9.131}, "sites": [["Eu", "1a", 0, 0, 0], ["Eu", "1g", 0, 0.5, 0.5], ["Cu", "1d", 0.5, 0, 0.5], ["Cu", "2q", 0, 0, 0.3376], ["Cu", "2r", 0, 0.5, 0.1668], ["Al", "1f", 0.5, 0.5, 0], ["Al", "4v", 0.5, 0.249, 0.2602]], "relaxed_in": "r²SCAN", "starting_structure": "a guess, made by putting other elements into another crystal's structure, and relaxing or resizing it with learned potentials"}, "values": {"plasma_frequency_eV": 3.56, "rms_fermi_velocity_1e5_m_per_s": 3.85, "resistivity_times_mean_free_path_1e-16_ohm_m2": 16.6, "lowest_plasma_frequency_eV": 3.42, "highest_plasma_frequency_eV": 3.75, "resistivity_times_mean_free_path_along_best_axis_1e-16_ohm_m2": 14.7, "resistivity_times_mean_free_path_along_worst_axis_1e-16_ohm_m2": 18.8}, "ground_state": {"method": "r²SCAN", "program": "dft", "energy_above_hull_meV_per_atom": 0, "magnetic_order": "antiferromagnetic"}, "notes_on_the_results": {"notes": ["The plasma frequency is 3.75 eV along b, 3.50 along a and 3.42 along c, with a root mean square of 3.56. On their own k-mesh, these sums have 0.55 states per eV and atom at the Fermi level.", "The resistivity times λ is 14.7 × 10⁻¹⁶ Ω m² along b, 16.8 along c and 18.8 along a, with a harmonic mean of 16.6."]}, "run_times": {"this_property": ["r²SCAN single point with band energies, 89 runs (24 atoms, 224 k-points, spin-polarised): from 35 s (bands at 45 k-points) to 5.4 min (bands at 253 k-points) on 16 vCPUs, summing to 3.3 h.", "BoltzTraP2, band interpolation and Boltzmann transport, 5 runs (24 atoms): from 8 s (42 bands, 45 irreducible k-points) to 36 s (46 bands, 1,608 irreducible k-points) on 4 vCPUs (AMD EPYC), summing to 1.8 min.", "BoltzTraP2, band interpolation and Boltzmann transport, 2 runs (24 atoms, 46 bands): 75 s (4,246 irreducible k-points) and 9.8 min (11,880 irreducible k-points) on 32 vCPUs.", "Together these used 59 vCPU-hours."]}}